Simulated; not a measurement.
{"formula": "Ca2Rh3IrGa4", "space_group": "P-4m2", "property": "optical response and colour of a metal", "method": {"name": "r²SCAN", "program": "dft", "known_error": "In our tests on 21 metals, its reflectance near 633 nm missed the measured one by 4 percentage points in the median, but by 19 to 28 in copper, TiN and AuAl₂, and in an earlier test by 38 in VN."}, "notes": ["The spectrum is that of independent particles, without local fields or spin–orbit coupling. The free electrons' damping isn't calculated, but taken as 0.1 eV. The transitions between bands are smeared by 0.1 eV, and their lifetimes, which would smooth peaks and dips, are left out.", "A reflectance is a flat surface's at normal incidence, and the colour is that of its mirror reflection in daylight. They and ε are means over polarisations. The film is free-standing and has that mean ε, and the sunlight is AM1.5G. The sphere is far smaller than the wavelength, and a value for a range is a mean over photon energy.", "The lowest plasmon is taken as the first energy at which ε₁ rises through zero with an ε₂ under 2, or under 5 if that zero is sharp. The strongest peak of energy loss can lie far higher. Over 8 eV ε₁ often grazes zero, so the plasmon can be many eV wide, and another zero could have counted. Its energy hasn't been tested against measurement."], "structure": {"cell": {"a": 4.286, "c": 9.846}, "sites": [["Ca", "2g", 0, 0.5, 0.2355], ["Rh", "1a", 0, 0, 0], ["Rh", "2g", 0, 0.5, 0.6241], ["Ir", "1b", 0.5, 0.5, 0], ["Ga", "1c", 0.5, 0.5, 0.5], ["Ga", "1d", 0, 0, 0.5], ["Ga", "2g", 0, 0.5, 0.8748]], "relaxed_in": "r²SCAN", "starting_structure": "a calculated one from the Alexandria database"}, "values": {"unscreened_plasma_energy_of_free_electrons_eV": 3.69, "least_unscreened_plasma_energy_over_polarisations_eV": 2.61, "polarisation_of_plasmon_and_onset": "across c", "lowest_plasmon_eV": 13.25, "interband_onset_eV": null, "reflectance_percent": {"450 nm": 56, "550 nm": 60, "633 nm": 63, "650 nm": 63}, "permittivity_at_633_nm": {"ε1": -8.3, "ε2": 20}, "interband_ε2": {"0.5 eV": 80, "0.75 eV": 50, "1 eV": 41, "1.25 eV": 29, "1.5 eV": 27, "2 eV": 19, "3 eV": 9.1, "5 eV": 4.5}, "plasmonic_quality_−ε1/ε2_at_633_nm": 0.41, "colour_CIELAB": {"L*": 82, "a*": 1, "b*": 4, "C*": 4}, "sunlight_absorbed_by_an_opaque_piece_percent": 37, "daylight_through_a_10_nm_film_percent": 27, "width_of_hyperbolic_range_eV": 0.0, "absorption_of_a_small_sphere_in_water_um2_per_um3": {"400 to 700 nm": 20, "700 to 1350 nm": 5.0}, "mean_interband_ε2_from_800_to_2500_nm": 43}, "ground_state": {"method": "r²SCAN", "program": "dft", "energy_above_hull_meV_per_atom": 16, "magnetic_order": "none"}, "notes_on_the_results": {"notes": ["The free electrons' plasma energy is 3.69 eV (4.1 across c and 2.6 along c). The plasmon is given for light polarised across c, where the crystal conducts best. That polarisation's ε₁ first rises through zero at 5.21 eV, but with an ε₂ of 3.7 that is too damped to count as a plasmon. With such a loss a zero counts only if its width is under a fifth of its energy, and this one's width is 2.20 eV. The lowest zero that is sharp, or has little loss, is the plasmon at 13.25 eV.", "For light polarised across c, the ε₂ of the transitions between bands is already over 1 at 0.3 eV, the lowest energy that is looked at, so no onset is given. A clear window, in which it stays under 1 just above the plasmon, is looked for only where the plasmon lies under 5 eV.", "At 633 nm, depending on the polarisation, it reflects 61% across c and 66% along c, a contrast of 5 points.", "The absorption of a small sphere of it in water has no strong, clear peak between 0.5 and 5 eV, but rises to 86 μm² per μm³ by 5 eV. The sphere's plasmon needs ε₁ near −3.5 and a small ε₂.", "From 0.46 eV to 1.30 eV, ε₁ is negative for one polarisation and positive for another, and that is the widest of several such stretches. But to count as hyperbolic it has to be larger in size than ε₂ in both, and no such range is 0.05 eV wide. Within that stretch it comes nearest at 0.84 eV, where ε is −24 + 53i across c and 17 + 46i along c."]}, "run_times": {"this_property": ["r²SCAN single point with independent-particle optics (10 atoms, 294 k-points, 147-point k-mesh for the optics, 156 bands, k·p interpolation between the k-points): 77 s on 4 vCPUs (AMD EPYC)."]}}